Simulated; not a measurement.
{"formula": "RbTl2MnBr6", "space_group": "P1", "property": "orbital make-up of the electronic states", "method": {"name": "r²SCAN+U+rVV10 (U = 1.7 eV on Mn), with Löwdin's projections of the states", "program": "our DFT code", "known_error": "In our tests on eleven compounds of Cr to Ni, VASP's U, which acts on other orbitals than our DFT code's, gave the d states 1 to 9 points more of the valence edge, in one made the lowest empty state another band's, and moved the d states' centre up by up to 0.4 eV and the anion's p down by up to 0.6 in the five where those were compared, while another choice of orbitals often changes a share by 10 to 60% of itself."}, "notes": ["Our DFT code projects the states on free atoms' orbitals, made orthogonal by Löwdin's method, and our own script averages over energy, so counts and shares are approximate.", "A shell's centre is the mean energy of the middle 80% of its filled states, over all its element's atoms, and its marks are the means around their 10% and 90% points. Its count includes its share of the bonds, so a formally empty shell has one too.", "Energies are from the valence-band top, and states are counted down to −12 eV, or −17 for Rb 4p, Tl 6s, Tl 6p and Br 4p. A shell may have gaps between its marks, so its centre is a mean and needn't be a level. Weight in a distant band can pull a mark far out, and the centre too.", "The U lowers the filled states of the shell that it acts on and raises the empty ones, so these figures depend on its size.", "The shares of the highest filled and the lowest empty state are means over any states that are degenerate with them. Those within 0.3 eV can differ, since a flatter band nearby can outweigh that state.", "The rest of the states lies in shells that aren't named, such as most elements' outer s, or in no orbital, as between the atoms. Most metals' empty p shells aren't projected on, so their neighbours' counts and shares take in part of that weight.", "These states are calculated without spin–orbit coupling, which would split Br 4p, Rb 4p and Tl 6p.", "The remaining notes are on the crystal's structure and ground state.", "In our tests on five chlorides and bromides, the gap in r²SCAN with a U was up to 1.5 eV too narrow.", "r²SCAN+U+rVV10 can choose the wrong magnetic order, or give one to a crystal that really has none."], "caution": "The crystal's structure or ground state is in some doubt; see the notes after the results.", "structure": {"cell": {"a": 10.946, "b": 8.771, "c": 10.415, "alpha": 91.73, "beta": 92.44, "gamma": 138.53}, "sites": [["Rb", "1a", 0, 0, 0], ["Rb", "1a", 0.6037, 0.0427, 0.4826], ["Tl", "1a", 0.0893, 0.4708, 0.7594], ["Tl", "1a", 0.1101, 0.6165, 0.2455], ["Tl", "1a", 0.5117, 0.528, 0.2608], ["Tl", "1a", 0.6558, 0.515, 0.7447], ["Mn", "1a", 0.0947, 0.0348, 0.5096], ["Mn", "1a", 0.5981, 0.0458, 0.0051], ["Br", "1a", 0.2071, 0.207, 0.7347], ["Br", "1a", 0.2471, 0.4551, 0.4393], ["Br", "1a", 0.2968, 0.5695, 0.0412], ["Br", "1a", 0.3972, 0.1885, 0.4854], ["Br", "1a", 0.4083, 0.0123, 0.836], ["Br", "1a", 0.5049, 0.1393, 0.1756], ["Br", "1a", 0.684, 0.9436, 0.8325], ["Br", "1a", 0.7771, 0.0623, 0.1797], ["Br", "1a", 0.7915, 0.8774, 0.5302], ["Br", "1a", 0.8986, 0.5139, 0.9723], ["Br", "1a", 0.94, 0.6117, 0.5773], ["Br", "1a", 0.9854, 0.8603, 0.2852]], "relaxed_in": "r²SCAN+U+rVV10 (U = 1.7 eV on Mn)", "starting_structure": "a calculated one from the Alexandria database"}, "values": {"filled_shells": {"Rb 4p": {"electrons_per_atom": 6.0, "centre_eV": -9.95, "lower_mark_eV": -10.1, "upper_mark_eV": -9.9}, "Tl 6s": {"electrons_per_atom": 1.9, "centre_eV": -3.51, "lower_mark_eV": -4.9, "upper_mark_eV": -0.4}, "Tl 6p": {"electrons_per_atom": 0.9, "centre_eV": null, "lower_mark_eV": null, "upper_mark_eV": -0.9}, "Mn 3d": {"electrons_per_atom": 5.1, "centre_eV": -4.0, "lower_mark_eV": -4.7, "upper_mark_eV": -1.8}, "Br 4p": {"electrons_per_atom": 5.4, "centre_eV": -1.8, "lower_mark_eV": -3.8, "upper_mark_eV": -0.6}}, "shares_within_0.3_eV_of_the_valence_band_top_percent": {"Br 4p": 73, "Tl 6s": 21, "Mn 3d": 4, "Tl 6p": 2, "the rest": 1}, "shares_within_0.3_eV_of_the_conduction_band_bottom_percent": {"Br 4p": 69, "Mn 3d": 27, "Tl 6s": 1, "Tl 6p": 1, "the rest": 2}, "shares_of_the_highest_filled_state_percent": {"Br 4p": 71, "Tl 6s": 25, "Mn 3d": 2, "Tl 6p": 2, "the rest": 1}, "shares_of_the_lowest_empty_state_percent": {"Br 4p": 66, "Mn 3d": 28, "Tl 6s": 2, "Tl 6p": 1, "the rest": 3}, "other_spins_edge_below_the_valence_band_top_eV": 0.07, "other_spins_edge_above_the_conduction_band_bottom_eV": 2.79, "top_and_bottom_have_opposite_spins": false}, "ground_state": {"method": "r²SCAN+U+rVV10", "program": "our DFT code", "energy_above_hull_meV_per_atom": 95, "magnetic_order": "ferromagnetic", "kind_of_order_is_decided_in_this_method": false}, "notes_on_the_results": {"notes": ["Part of Tl 6p lies far down, among the s bands, which pull its lower mark down to −14.2 eV, and can pull its centre too, which comes out at −4.08 eV, so neither is given as a value.", "The highest energy at which Rb 4p holds most of the states is −9.88 eV, with no empty range between that and the next filled states.", "The remaining notes are on the crystal's structure and ground state.", "The crystal's relaxation began in space group P1 with 10 atoms in the primitive cell, and didn't keep that symmetry.", "The magnetic order is undecided, since an order that lay near or below parallel spins in rougher runs has no final run on this structure.", "The electrons with a U may settle in several states, and this is the lowest that a search found in this cell."]}, "run_times": {"this_property": ["Our DFT code, r²SCAN+U+rVV10 single point with density of states (40 atoms, 3×3×3 k-mesh, 6×6×6 k-mesh for the density of states, spin-polarised): 16 min on 16 vCPUs (AMD EPYC)."]}}